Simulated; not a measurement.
{"formula": "Y6O5F8", "space_group": "P1", "property": "band gap", "method": {"name": "HSE06, without phonons or spin–orbit coupling, but for the values that name the coupling", "program": "dft"}, "notes": ["Coordinates of k are in the reciprocal axes of the conventional cell."], "caution": "The crystal's structure or ground state is in some doubt; see the notes after the results.", "structure": {"cell": {"a": 5.436, "b": 5.49, "c": 8.679, "alpha": 73.81, "beta": 88.69, "gamma": 89.22}, "sites": [["Y", "1a", 0, 0, 0], ["Y", "1a", -0.0002, 0.6811, 0.6643], ["Y", "1a", 0.0029, 0.3472, 0.3122], ["Y", "1a", 0.4057, 0.1777, 0.6523], ["Y", "1a", 0.4355, 0.8048, 0.3423], ["Y", "1a", 0.4458, 0.5433, 0.9667], ["O", "1a", 0.1891, 0.5083, 0.4943], ["O", "1a", 0.192, 0.0202, 0.4802], ["O", "1a", 0.2031, 0.3379, 0.8342], ["O", "1a", 0.2111, 0.6721, 0.1548], ["O", "1a", 0.2163, 0.8484, 0.8204], ["F", "1a", 0.2992, 0.172, 0.1549], ["F", "1a", 0.6437, 0.8746, 0.5583], ["F", "1a", 0.6667, 0.4234, 0.4431], ["F", "1a", 0.6872, 0.7074, 0.1407], ["F", "1a", 0.6803, 0.4104, 0.758], ["F", "1a", 0.7177, 0.8881, 0.839], ["F", "1a", 0.82, 0.3509, 0.0439], ["F", "1a", 0.8226, 0.9971, 0.2797]], "relaxed_in": "r²SCAN", "starting_structure": "a calculated one from the Alexandria database"}, "values": {"band_gap_eV": 6.56, "gap_type": "indirect, but nearly direct", "valence_top_at": "zone-boundary point k = (0.5, 0, 0.5)", "conduction_bottom_at": "Γ", "least_direct_gap_eV": 6.57, "least_direct_gap_at": "Γ", "band_gap_with_spin_orbit_eV": 6.56}, "ground_state": {"method": "r²SCAN", "program": "dft", "energy_above_hull_meV_per_atom": 52, "band_gap_eV": 5.45, "magnetic_order": "none"}, "notes_on_the_results": {"notes": ["Spin–orbit coupling doesn't change the gap in r²SCAN on this structure, and so is taken not to change HSE06's.", "The remaining notes are on the crystal's structure and ground state.", "Another structure of this formula, one from the Materials Project in space group P2_1/c, lies 38 meV per atom below the crystal."], "on_the_method": {"known_error": "In our tests on 19 crystals other than halides to which it gave over 6 eV, HSE06 missed the measured gap, mostly an edge of absorption, by 0.65 eV on average, and was usually too narrow."}}, "run_times": {"this_property": ["HSE06 single point with band energies (19 atoms, 24 k-points, bands at 4 k-points): 46 s on 16 vCPUs (Intel Xeon).", "r²SCAN+SOC single point with band energies (19 atoms, 36 k-points, with a search for the band edges over many further k-points): 68 s on 16 vCPUs (Intel Xeon).", "Together these used 30 vCPU-minutes.", "Of these, the runs added for a study of the band edges with spin–orbit coupling (methods run: r²SCAN+SOC) used 18 vCPU-minutes.", "A calculation may also rest on runs that weren't added for it."]}}